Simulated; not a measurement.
{"title": "A matched pair for the selective deposition of HfO₂: Hf(OtBu)₄, with AcOH as the inhibitor, on Cu(111) and on HfO₂", "precursor": "Hf(OtBu)₄ [tetrakis(tert-butoxo)hafnium]", "inhibitor": "AcOH [acetic acid]", "co-reactant": "H₂O [water]", "series": ["Selective deposition: each precursor, after AcOH [acetic acid], on two surfaces. The first is bare Cu(111), and the second is amorphous HfO₂ with 6.7 OH per nm²", "Selective deposition: Hf(OtBu)₄ [tetrakis(tert-butoxo)hafnium], after each inhibitor, on two surfaces. The first is bare Cu(111), and the second is amorphous HfO₂ with 6.7 OH per nm²"], "method": "Plane-wave PAW DFT, on periodic slabs. Learned potentials quenched any glass and proposed the poses and paths, and r²SCAN+rVV10 refined the lowest, so it gives the structures, bond lengths and charges. The other functionals' energies are single points on those structures, with hybrids only where the slab has a gap. A lower pose or path may exist, and only a few sorts of first reaction were searched. On a layer those were up to three sorts at what is left of the surface, and one attack on the inhibitor.", "known_errors": "Such calculations failed our test of whether they predict a measured selectivity. A kinetic rule, which we fixed beforehand, turned their energies into a call of growth on one surface, on the other, or with no selectivity. It was right for 22 of 50 published cases (44%), where always saying “no selectivity” is right for 25. Of the 25 selective cases it got 6 and had 3 backwards, and it called 9 of the other 25 selective. Where all the functionals agreed it was right for 19 of 38. On 24 further cases it got 11, as does that same guess. This tests the slabs, the energies and that rule together, and says nothing of any one energy's accuracy. The simpler comparisons of rates that are given here weren't tested themselves, and neither they nor the methods' agreement should be read as a forecast of whether or where a film grows. Each surface is one small, ideal patch, which is taken to stay as it is. A rate is that of the most reactive site that was found, however scarce, so a face with few such sites can seem as reactive as one with many. Steps, grain boundaries, dirt, later reactions, the precursor's decomposition in the gas and the growth of nuclei are left out, so a ratio of first steps' rates isn't a film's selectivity. This method's transition states missed our check against measurements: r²SCAN+rVV10 put 18 of 19, mostly of small molecules on silicon and metals, lower against the gas than experiments do, and was off by 0.38 eV on average (76% of their mean size, or 3.7 decades in a rate at 250 °C), and rev-vdW-DF2 by 0.30 eV (59%). A second check judged r²SCAN+rVV10's mean errors by pass marks that we fixed beforehand. Its measurements are mostly of small molecules, and its desorptions mostly of weakly bound ones, near 200 K. The 55 free-energy barriers to desorption from metals were 22% off, mostly too high, which passes, but is no better than guessing one value for all (rev-vdW-DF2 was 30% off, mostly too low, and misses). Without Au and Ag r²SCAN+rVV10's error is 32%, which would miss. The 31 on bare oxides and graphite were 18% off, which passes (rev-vdW-DF2 was 29% off, and misses). The 20 prefactors of desorption were 1.5 decades off, mostly too high, which only just passes, but is no better than guessing one value for all. The 16 free-energy barriers to a first reaction on metals were 26% off, mostly too low, which misses (rev-vdW-DF2 was 26% off, mostly too low, and misses). The 14 free-energy barriers to a layer's decomposition on metals were 51% off, mostly too high, which misses, and is no better than guessing one value for all (rev-vdW-DF2 was 50% off, and misses). The worst was four times too high, in a perfect layer that left its fragments no free site, and 3 more layers gave no value. The 10 chances that a precursor reacts at a collision were 4.2 decades off, too high in 8, which misses, and is no better than guessing one value for all (rev-vdW-DF2 was 4.0 decades off, too high in 8, and misses). About half of those references are our estimates from the dose that saturates a face, whereas the calculation is for its best site. The 12 chances that H₂ or CH₄ reacts at a collision with a metal were 1.6 decades off, too high in 12, which passes (rev-vdW-DF2 was 1.0 decades off, too high in 10, and passes). The 43 full layers' densities were 27% off, which misses. On metals the outcome was right for 42 of 43 molecules that react on heating, and 18 of 27 that leave whole, which misses. Another 5 of its slowest cases hadn't ended. No rate was checked for a precursor of Mo, Ru or Hf, on a native oxide, or for any precursor on a layer.", "definitions": "Energies are electronic ones, in eV, with no zero-point term. A binding energy, a top and a reaction energy count from the surface and the molecule apart, and are negative where they lie lower. A reaction's top is its highest saddle, or what stands in for one, and its products may lie higher still. Its barrier is that top above the whole molecule's bound state, as it's given. No barrier was searched between that state and the gas or a path's start, so the desorption barrier is taken as the binding's size. A reaction's values are those of the site where its path was followed, and its product may lie lower at another. A table of the fastest reaction's rates takes each method's own fastest at each temperature. But on a layer each reaction's way in from the gas was followed too, and gives the top where it's the harder step. A layer's loss counts from the intact layer, with any co-reactant apart. It's that of one of the better-held molecules, so a weaker one may go sooner, and the last ones later. A method that has no value for it is given r²SCAN+rVV10's in the fates. Those and the uptakes are a freshly dosed layer's, before any co-reactant. A star marks what is bound to the surface, and ·H a molecule or ligand that has taken up a hydrogen.", "rates": {"about": "Rates are by transition-state theory, from each named method's energies on r²SCAN+rVV10's structures, with a value for each temperature. The spread is the range of the methods' logarithms. rev-vdW-DF2 and optB88-vdW are close kin, so their agreement shows little. Gases are ideal, with their translation, rigid rotation, symmetry number and spin. Calculated vibrations are r²SCAN+rVV10's harmonic ones, of the whole molecule and of the surface's light atoms that it engages. A small imaginary one counts as real, and any under 50 cm⁻¹ is raised to that. Estimated vibrations come from a rule of ours, which turns a gas's rigid motions into soft vibrations and is fitted to calculated ones, so their prefactors are only typical ones. On 919 calculated states, most of them outside that fit, it misses the free energy's thermal part by 12% on average (about 13-fold in a rate at 280 °C), and by far more with bulky ligands, so it's shifted to match a like calculated state where there is one. For a bulky precursor that is bonded or reacting on an insulator's layer, that shift instead comes from fits of ours to how tightly its structure is held, made on about 4,000 calculated states. With each face left out in turn, they miss those states' thermal part by 5% on average (about threefold in a rate at 250 °C). They're less sure in the most crowded states, and at a top that is no saddle. On a conductor's layer the same fits are used, and are less sure, since they were made on insulators. They're corrected there by half of their mean miss on the clean face, for that precursor or else for others. Every site is taken to cover 0.2 nm², to match the calculated one, to ignore its neighbours and to trap each molecule that strikes it while it's empty. Desorption follows from that by detailed balance. “At once” marks a constant over kT/h, about 10¹³ s⁻¹, where this theory fails and no spread is given. A reaction's rate is how fast an unreacted site is converted for good, if that were its only reaction. A product can fall back until its by-product leaves, or until a further step uses it up, which is assumed to take a second. Only the time that a site spends unreacted is counted, so a rate can exceed that step's. A reaction with no barrier, whose product lies below the bound molecule, is taken straight from the gas, with no wait as that molecule, so its rate is an upper limit. A layer's group that leaves as a molecule counts as lost only once it's in the gas. An H atom that splits off an arriving molecule on a metal is assumed not to return. The rate includes the wait for a molecule, so it can't exceed the collisions, and methods that all reach that limit may still differ on the barrier. Tunnelling, other conformers and a weakly bound molecule's free gliding are left out, so the spread isn't the whole error. These are single steps on an ideal face, and not rates of growth.", "celsius": [150, 250, 350], "pressures_Pa": {"precursor": 10, "inhibitor": 100, "co-reactant": 100}}, "surfaces": {"Cu(111)": {"is": "bare Cu(111)", "work_function_eV": {"r²SCAN+rVV10": 4.94}}, "HfO₂": {"is": "amorphous HfO₂ with 6.7 OH per nm²", "note": "This is one patch of 1.2 nm² of one glass, whose sites differ from each other and from other patches'.", "slab's_band_edges_from_the_vacuum_eV": {"r²SCAN+rVV10": {"highest_filled": -5.68, "lowest_empty": -1.39}, "HSE06-D3(BJ)": {"highest_filled": -6.37, "lowest_empty": -1.07}}}}, "precursor_on_the_clean_surfaces": {"Cu(111)": {"cell": "1.48 nm², 108 atoms before the gas, 3×3 k-points and 540 eV", "whole_molecule": {"held_by": "4 bonds between its Hf and the face's Cu and 2 bonds between its O and the face's Cu", "shortest_distances_Å": {"its Hf to the face's Cu": 2.94, "its O to the face's Cu": 2.05}, "its_most_stretched_bond": "Hf–O, by 10%", "bader_charge_of_the_bound_molecule_e": -0.1, "binding_energy_eV": {"r²SCAN+rVV10": -1.62, "rev-vdW-DF2": -0.87, "optB88-vdW": -1.29, "spread": "0.75 eV (46%)"}, "vibrations": "calculated", "desorption": {"log10_prefactor_per_second_at_250_C": 22.0, "log10_rate_constant_per_second": {"r²SCAN+rVV10": [2.8, 6.5, 8.9], "rev-vdW-DF2": [11.7, "at once", "at once"], "optB88-vdW": [6.7, 9.7, 11.6], "spread": [8.9, null, null]}}}, "fastest_reaction_by_r²SCAN+rVV10_at_250_C": {"equation": "Hf(OtBu)₄ → Hf(OtBu)₃* + OtBu*", "doubts": ["Some of these results are doubtful; see the notes after them."], "sort": "scission of its Hf–OtBu bond", "lengths_at_its_top_Å": {"Hf–O, parting": 3.09}, "bader_charge_of_the_gas's_atoms_at_its_end_e": -0.12, "reaction_energy_eV": {"r²SCAN+rVV10": -1.97, "rev-vdW-DF2": -1.26, "optB88-vdW": -1.66, "spread": "0.71 eV (36%)"}, "vibrations": "calculated", "log10_prefactor_per_second_at_250_C": 13.8, "notes_on_the_results": {"doubts": ["By r²SCAN+rVV10 at 250 °C its product mostly falls back, so its rate rests on the assumed further step, and would be higher if that is quicker, as when its parts move apart on the metal or one of them desorbs.", "On its path the molecule comes near its periodic image, so the values include that contact.", "Its reaction energy is that of a lower form of the product, to which no way was calculated."]}}, "other_reactions": [{"equation": "Hf(OtBu)₄ → C₁₆H₃₅HfO₄* + H*, by C–H scission", "doubts": ["Some of these results are doubtful; see the notes after them."], "r²SCAN+rVV10": {"reaction_energy_eV": -1.03}, "notes_on_the_results": {"doubts": ["Its reaction energy is that of a lower form of the product, to which no way was calculated."]}}]}, "HfO₂": {"cell": "2.39 nm², 210 atoms before the gas, 1×1 k-points and 540 eV", "whole_molecule": {"held_by": "2 bonds between its Hf and the face's O, 1 bond between its O and the face's Hf and 3 hydrogen bonds between its O and the face's H", "shortest_distances_Å": {"its Hf to the face's O": 2.16, "its O to the face's Hf": 2.27, "its O to the face's H": 1.61}, "its_most_stretched_bond": "Hf–O, by 17%", "bader_charge_of_the_bound_molecule_e": 0.02, "binding_energy_eV": {"r²SCAN+rVV10": -2.5, "rev-vdW-DF2": -1.85, "optB88-vdW": -2.44, "HSE06-D3(BJ)": -2.52, "ωB97M-V": -2.71, "spread": "0.86 eV (34%)"}, "vibrations": "calculated", "desorption": {"log10_prefactor_per_second_at_250_C": 25.4, "log10_rate_constant_per_second": {"r²SCAN+rVV10": [-3.1, 2.4, 6.1], "rev-vdW-DF2": [4.8, 8.7, 11.4], "optB88-vdW": [-2.4, 3.0, 6.5], "HSE06-D3(BJ)": [-3.2, 2.3, 6.0], "ωB97M-V": [-5.5, 0.4, 4.4], "spread": [10.3, 8.3, 7.0]}}}, "fastest_reaction_by_r²SCAN+rVV10_at_250_C": {"equation": "O–H* + Hf(OtBu)₄ → O–Hf(OtBu)₃* + tBuOH", "sort": "exchange of its OtBu with the face's O–H", "lengths_at_its_top_Å": {"O–H, parting": 1.21, "H–O, forming": 1.22, "Hf–O, forming": 2.18}, "reaction_energy_with_the_by_product_in_the_gas_eV": {"r²SCAN+rVV10": -1.41, "rev-vdW-DF2": -1.07, "optB88-vdW": -1.36, "HSE06-D3(BJ)": -1.52, "ωB97M-V": -1.38, "spread": "0.45 eV (32%)"}, "desorption_barrier_of_the_by_product_eV": {"r²SCAN+rVV10": 0.82, "rev-vdW-DF2": 0.6, "optB88-vdW": 0.87, "HSE06-D3(BJ)": 0.81, "ωB97M-V": 0.93, "spread": "0.33 eV (40%)"}, "vibrations": "calculated", "log10_prefactor_per_second_at_250_C": 13.3, "notes_on_the_results": {"doubts": ["A neighbouring proton served, and at the path's end its group hasn't got the reacting group's own in return."]}}, "other_reactions": [{"equation": "Hf(OtBu)₄ → Hf(OtBu)₃* + OtBu*", "doubts": ["Its top is the highest structure on the lowest way through all that DFT's search calculated, and may be no true saddle.", "Some of these results are doubtful; see the notes after them."], "r²SCAN+rVV10": {"reaction_energy_eV": -1.97}, "notes_on_the_results": {"doubts": ["At 250 °C its product mostly falls back.", "Its reaction energy is that of a lower form of the product, to which no way was calculated."]}}]}}, "inhibitor_on_the_clean_surfaces": {"Cu(111)": {"cell": "0.88 nm², 64 atoms before the gas, 4×4 k-points and 540 eV", "whole_molecule": {"held_by": "1 bond between its O and the face's Cu", "shortest_distances_Å": {"its O to the face's Cu": 2.08}, "bader_charge_of_the_bound_molecule_e": -0.03, "binding_energy_eV": {"r²SCAN+rVV10": -0.67, "rev-vdW-DF2": -0.47, "optB88-vdW": -0.52, "spread": "0.20 eV (30%)"}, "vibrations": "calculated", "desorption": {"log10_prefactor_per_second_at_250_C": 16.1, "log10_rate_constant_per_second": {"r²SCAN+rVV10": [9.0, 10.4, 11.3], "rev-vdW-DF2": [11.4, 12.3, 12.9], "optB88-vdW": [10.8, 11.8, 12.5], "spread": [2.4, 1.9, 1.6]}}}, "fastest_reaction_by_r²SCAN+rVV10_at_250_C": {"equation": "AcOH → OAc* + H*, by O–H scission", "doubts": ["Some of these results are doubtful; see the notes after them."], "sort": "scission of its O–H bond", "lengths_at_its_top_Å": {"O–H, parting": 1.51}, "bader_charge_of_the_gas's_atoms_at_its_end_e": -0.95, "reaction_energy_eV": {"r²SCAN+rVV10": -1.16, "rev-vdW-DF2": -0.72, "optB88-vdW": -0.79, "spread": "0.44 eV (38%)"}, "vibrations": "calculated", "log10_prefactor_per_second_at_250_C": 13.1, "notes_on_the_results": {"doubts": ["By r²SCAN+rVV10 at 250 °C its H could return within a second, so its rate holds only if that H is carried off."]}}, "other_reactions": [{"equation": "AcOH → C₂H₃O₂* + H*, by C–H scission", "r²SCAN+rVV10": {"reaction_energy_eV": -0.23}}]}, "HfO₂": {"cell": "1.19 nm², 105 atoms before the gas, 1×1 k-points and 540 eV", "whole_molecule": {"held_by": "1 bond between its O and the face's Hf and 1 hydrogen bond between its H and the face's O", "shortest_distances_Å": {"its O to the face's Hf": 2.34, "its H to the face's O": 1.51}, "its_most_stretched_bond": "O–H, by 7%", "bader_charge_of_the_bound_molecule_e": -0.03, "binding_energy_eV": {"r²SCAN+rVV10": -1.33, "rev-vdW-DF2": -1.14, "optB88-vdW": -1.29, "HSE06-D3(BJ)": -1.31, "ωB97M-V": -1.31, "spread": "0.19 eV (14%)"}, "vibrations": "calculated", "desorption": {"log10_prefactor_per_second_at_250_C": 17.5, "log10_rate_constant_per_second": {"r²SCAN+rVV10": [2.5, 7.3], "rev-vdW-DF2": [4.8, 7.2, 8.9], "optB88-vdW": [3.0, 5.8, 7.7], "HSE06-D3(BJ)": [2.8, 5.6, 7.5], "ωB97M-V": [2.7, 5.6, 7.5]}}}, "fastest_reaction_by_r²SCAN+rVV10_at_250_C": {"equation": "OH* + AcOH → OAc* + H₂O", "sort": "condensation of its O–H with the face's O–H group", "lengths_at_its_top_Å": {"O–H, parting": 1.2, "H–O, forming": 1.23, "Hf–O, forming": 2.49}, "reaction_energy_with_the_by_product_in_the_gas_eV": {"r²SCAN+rVV10": -0.66, "rev-vdW-DF2": -0.55, "optB88-vdW": -0.63, "HSE06-D3(BJ)": -0.63, "ωB97M-V": -0.67, "spread": "0.12 eV (18%)"}, "desorption_barrier_of_the_by_product_eV": {"r²SCAN+rVV10": 0.53, "rev-vdW-DF2": 0.41, "optB88-vdW": 0.46, "HSE06-D3(BJ)": 0.51, "ωB97M-V": 0.46, "spread": "0.12 eV (23%)"}, "vibrations": "calculated and estimated", "log10_prefactor_per_second_at_250_C": 13.1}, "other_reactions": [{"equation": "AcOH → OAc* + H*, by O–H scission", "r²SCAN+rVV10": {"reaction_energy_eV": -1.57}, "notes_on_the_results": {"doubts": ["No barrier was found.", "At 250 °C its product mostly falls back."]}}]}}, "inhibitor_layers": {"Cu(111)": {"form": "a layer of C₂H₃O₂ from AcOH, held by O–Cu bonds (AcOH → C₂H₃O₂* + ½ H₂)", "molecules_in_the_cell": 10, "molecules_per_nm2": 6.7, "height_Å": 4.5, "bonds_to_the_face": {"O–Cu": {"for_each_molecule": 2.2, "mean_Å": 2.01}}, "share_of_the_face_hidden_from_above": 0.97, "widest_opening_from_above_Å": 0.6, "widest_opening_with_one_missing_Å": 2.1, "energy_of_adding_the_first_eV": {"r²SCAN+rVV10": -0.81, "rev-vdW-DF2": -0.52, "optB88-vdW": -0.62, "spread": "0.29 eV (36%)"}, "loss_by_heat": {"equation": "C₂H₃O₂* → C₂H₃O* + O*", "doubts": ["An acid's layer on a metal may also decompose by C–H scission, which wasn't searched, and so may go far sooner than this.", "Some of these results are doubtful; see the notes after them."], "reaction_energy_eV": {"r²SCAN+rVV10": 2.23, "rev-vdW-DF2": 2.28, "optB88-vdW": 2.32, "spread": "0.09 eV (4%)"}, "vibrations": "calculated and estimated", "log10_rate_of_crossing_its_top_per_molecule_per_second": {"r²SCAN+rVV10": [-14.0, -8.8, -5.3], "rev-vdW-DF2": [-14.0, -8.8, -5.3], "optB88-vdW": [-14.5, -9.2, -5.6], "spread": [0.5, 0.4, 0.3]}, "notes_on_the_results": {"doubts": ["By r²SCAN+rVV10 at 250 °C its product mostly falls back, so its rate of crossing is an upper limit on its decomposing by this path.", "In C₂H₃O₂* → C₂H₃O* + O* nothing was followed to the gas. Its products lie where the path ended, which may be far above their lowest places. So the molecule may decompose nearly as fast as it crosses that top.", "At the top of C₂H₃O₂* → CH₃* + CO₂ one of the face's Cu atoms is pulled 3.0 Å out of it. The top's energy includes that, so it isn't the reaction's on a flat face."]}}, "loss_by_H₂O": {"equation": "C₂H₃O₂* + H₂O → AcOH + OH*", "doubts": ["Some of these results are doubtful; see the notes after them."], "reaction_energy_with_the_by_product_in_the_gas_eV": {"r²SCAN+rVV10": 0.68, "rev-vdW-DF2": 0.58, "optB88-vdW": 0.72, "spread": "0.14 eV (21%)"}, "vibrations": "calculated", "log10_rate_per_molecule_per_second": {"r²SCAN+rVV10": [-0.4, 0.9, 1.3], "rev-vdW-DF2": [-1.0, -0.6, -0.3], "optB88-vdW": [-1.1, -0.4, -0.1], "spread": [0.7, 1.5, 1.6]}, "notes_on_the_results": {"doubts": ["This is of H₂O's binding. The face has rearranged under the bound molecule, in that 2 of its Cu–O bonds parted. The binding includes that, and no barrier to it was searched for."]}}}, "HfO₂": {"height_Å": 2.2, "bonds_to_the_face": {"C–Hf": {"for_each_molecule": 0.2, "mean_Å": 2.74}, "O–Hf": {"for_each_molecule": 2.4, "mean_Å": 2.26}}, "share_of_the_face_hidden_from_above": 0.95, "widest_opening_with_one_missing_Å": 1.4, "energy_of_adding_the_first_eV": {"r²SCAN+rVV10": -0.66, "rev-vdW-DF2": -0.55, "optB88-vdW": -0.63, "HSE06-D3(BJ)": -0.63, "ωB97M-V": -0.67, "spread": "0.12 eV (18%)"}, "loss_by_H₂O": {"equation": "C₂H₃O₂* + H₂O → AcOH + OH*", "doubts": ["Where a top has no imaginary vibration, its softest one is taken as the reaction's.", "Some of these results are doubtful; see the notes after them."], "reaction_energy_with_the_by_product_in_the_gas_eV": {"r²SCAN+rVV10": 0.88, "rev-vdW-DF2": 0.72, "optB88-vdW": 0.86, "ωB97M-V": 0.97}, "vibrations": "calculated", "log10_rate_per_molecule_per_second": {"r²SCAN+rVV10": [-5.6, -4.2, -3.2], "rev-vdW-DF2": [-6.4, -4.9, -3.8], "optB88-vdW": [-5.7, -4.3, -3.3], "HSE06-D3(BJ)": [-6.5, -5.0, -3.9], "ωB97M-V": [-6.0, -4.5, -3.5], "spread": [0.9, 0.7]}, "notes_on_the_results": {"doubts": ["Another proposed path, which might be lower, came to nothing in DFT.", "Its top has no imaginary vibration among the atoms that were moved, so it's very flat, or needs more of the face to move.", "The layer is crowded, in that its weakest molecule gains 0.8 eV less than a lone one in r²SCAN+rVV10. Any one molecule's loss can relieve that, so a fast loss may only thin the layer."]}}, "notes_on_the_results": {"doubts": ["At 200 °C, with the inhibitor at 100 Pa and what it gives off at 0.1 Pa, this layer's free energy is about 0.3 eV a cell above that of a layer of 7 molecules, by r²SCAN+rVV10 and a lone molecule's thermal terms. So it would fill only with more of the inhibitor, or less of that gas."]}}}, "precursor_on_a_full_layer": {"Cu(111)": {"cell": "1.48 nm², with 178 atoms in the slab and its layer, 2×2 k-points and a cutoff of 540 eV", "whole_molecule": {"held_by": "no bond or hydrogen bond, going by distances", "shortest_distances_Å": {"its H to an inhibitor's C": 2.83}, "height_of_its_Hf_above_the_undisturbed_layer's_highest_heavy_atom_Å": 5.2, "bader_charge_of_the_bound_molecule_e": 0.0, "binding_energy_eV": {"r²SCAN+rVV10": -0.68, "rev-vdW-DF2": -0.58, "optB88-vdW": -0.93, "spread": "0.35 eV (51%)"}, "vibrations": "estimated", "desorption": {"log10_rate_constant_per_second": {"r²SCAN+rVV10": ["at once", "at once", "at once"], "rev-vdW-DF2": ["at once", "at once", "at once"], "optB88-vdW": [11.1, 13.0, "at once"]}}}, "reactions": "The products of scission of its Hf–OtBu bond didn't keep their bonds as DFT relaxed them. The products of scission of one of its C–H bonds didn't keep their bonds as DFT relaxed them. The products of an attack at the O that anchors the inhibitor, with a ligand going to the face's Cu didn't keep their bonds as DFT relaxed them."}, "HfO₂": {"cell": "1.19 nm², with 145 atoms in the slab and its layer, 1×1 k-points and a cutoff of 540 eV", "doubts": ["Some of these results are doubtful; see the notes after them."], "not_searched": ["The layer leaves no site for exchange of its OtBu with the face's O–H.", "The clean face's reaction Hf(OtBu)₄ → Hf(OtBu)₃* + OtBu* wasn't searched here."], "whole_molecule": {"held_by": "bonding of its Hf to an inhibitor's O", "shortest_distances_Å": {"its Hf to an inhibitor's O": 2.36}, "height_of_its_Hf_above_the_undisturbed_layer's_highest_heavy_atom_Å": 1.8, "bader_charge_of_the_bound_molecule_e": -0.01, "binding_energy_eV": {"r²SCAN+rVV10": -1.3, "rev-vdW-DF2": -1.06, "optB88-vdW": -1.6, "HSE06-D3(BJ)": -1.28, "ωB97M-V": -1.47, "spread": "0.54 eV (42%)"}, "vibrations": "estimated", "desorption": {"log10_prefactor_per_second_at_250_C": 21.6, "log10_rate_constant_per_second": {"r²SCAN+rVV10": [7.5, 10.3, 12.1], "rev-vdW-DF2": [10.3, 12.5, "at once"], "optB88-vdW": [3.9, 7.3, 9.6], "HSE06-D3(BJ)": [7.8, 10.5, 12.2], "ωB97M-V": [5.5, 8.6, 10.7], "spread": [6.4, 5.2, null]}}}, "notes_on_the_results": {"doubts": ["The bound precursor comes within 3.0 Å of its periodic image, so its energy includes that contact."]}}}, "precursor_on_a_layer_with_one_molecule_missing": {"Cu(111)": {"cell": "1.48 nm², with 171 atoms in the slab and its layer, 2×2 k-points and a cutoff of 540 eV", "not_searched": ["The products of scission of its Hf–OtBu bond didn't keep their bonds as DFT relaxed them.", "The products of an attack at the O that anchors the inhibitor, with a ligand going to the face's Cu didn't keep their bonds as DFT relaxed them."], "whole_molecule": {"held_by": "no bond or hydrogen bond, going by distances", "shortest_distances_Å": {"its H to an inhibitor's O": 2.4}, "height_of_its_Hf_above_the_undisturbed_layer's_highest_heavy_atom_Å": 3.4, "bader_charge_of_the_bound_molecule_e": 0.01, "binding_energy_eV": {"r²SCAN+rVV10": -0.83, "rev-vdW-DF2": -0.63, "optB88-vdW": -1.09, "spread": "0.46 eV (55%)"}, "vibrations": "estimated", "desorption": {"log10_rate_constant_per_second": {"r²SCAN+rVV10": [12.3, "at once", "at once"], "rev-vdW-DF2": ["at once", "at once", "at once"], "optB88-vdW": [9.1, 11.4, 12.9]}}}, "fastest_reaction_by_r²SCAN+rVV10_at_250_C": {"equation": "Hf(OtBu)₄ → C₁₆H₃₅HfO₄* + H*, by C–H scission", "doubts": ["Some of these results are doubtful; see the notes after them."], "sort": "scission of one of its C–H bonds", "lengths_at_its_top_Å": {"C–H, parting": 1.86}, "reaction_energy_eV": {"r²SCAN+rVV10": 0.57, "rev-vdW-DF2": 1.17, "optB88-vdW": 0.71, "spread": "0.60 eV (105%)"}, "vibrations": "estimated", "log10_prefactor_per_second_at_250_C": 12.1, "notes_on_the_results": {"doubts": ["By r²SCAN+rVV10 at 250 °C its H could return within a second, so its rate holds only if that H is carried off.", "The search moved inhibitors by up to 2.1 Å across the face, and the energies include that. No barrier to those moves was calculated, so the layer may block more than this shows."]}}}, "HfO₂": {"cell": "1.19 nm², with 140 atoms in the slab and its layer, 1×1 k-points and a cutoff of 540 eV", "doubts": ["Some of these results are doubtful; see the notes after them."], "not_searched": ["The clean face's reaction Hf(OtBu)₄ → Hf(OtBu)₃* + OtBu* wasn't searched here."], "whole_molecule": {"held_by": "bonding of its Hf to an inhibitor's O", "shortest_distances_Å": {"its Hf to an inhibitor's O": 2.3}, "height_of_its_Hf_above_the_undisturbed_layer's_highest_heavy_atom_Å": 2.2, "bader_charge_of_the_bound_molecule_e": -0.02, "binding_energy_eV": {"r²SCAN+rVV10": -1.21, "rev-vdW-DF2": -0.93, "optB88-vdW": -1.45, "HSE06-D3(BJ)": -1.15, "ωB97M-V": -1.38, "spread": "0.52 eV (43%)"}, "vibrations": "estimated", "desorption": {"log10_prefactor_per_second_at_250_C": 21.6, "log10_rate_constant_per_second": {"r²SCAN+rVV10": [8.6, 11.1, 12.8], "rev-vdW-DF2": [11.9, "at once", "at once"], "optB88-vdW": [5.7, 8.8, 10.8], "HSE06-D3(BJ)": [9.3, 11.7, "at once"], "ωB97M-V": [6.6, 9.5, 11.4], "spread": [6.2, null, null]}}}, "fastest_reaction_by_r²SCAN+rVV10_at_250_C": {"equation": "O–H* + Hf(OtBu)₄ → O–Hf(OtBu)₃* + tBuOH", "doubts": ["Some of these results are doubtful; see the notes after them."], "sort": "exchange of its OtBu with the face's O–H", "lengths_at_its_top_Å": {"O–H, parting": 0.97, "H–O, forming": 1.95, "Hf–O, forming": 2.86}, "reaction_energy_with_the_by_product_in_the_gas_eV": {"r²SCAN+rVV10": -0.14, "rev-vdW-DF2": 0.19, "optB88-vdW": -0.29, "HSE06-D3(BJ)": -0.01, "ωB97M-V": -0.36, "spread": "0.55 eV (393%)"}, "desorption_barrier_of_the_by_product_eV": {"r²SCAN+rVV10": 0.29, "rev-vdW-DF2": 0.25, "optB88-vdW": 0.49, "HSE06-D3(BJ)": 0.23, "ωB97M-V": 0.37, "spread": "0.26 eV (90%)"}, "vibrations": "calculated and estimated", "log10_prefactor_per_second_at_250_C": 12.5, "notes_on_the_results": {"doubts": ["Its saddle wasn't followed down to the reactants and the products.", "The search drew one of the face's own O atoms 2.8 Å up, and the energies include that. No barrier to that was calculated.", "The search drew one of the face's own O atoms 2.8 Å up in the products, and the energies include that. No barrier to that was calculated.", "Other bonds changed too, or an inhibitor was pushed up, and the energies include that."]}}, "notes_on_the_results": {"doubts": ["The bound precursor comes within 2.8 Å of its periodic image, so its energy includes that contact.", "Other bonds changed too, or an inhibitor was pushed up, and the energies include that."]}}}, "comparison": {"about": "These are calculated steps on ideal slabs, and no forecast of whether or where a film grows, even where the methods agree. A rule that we built on such steps called 22 of 50 published cases of selective deposition rightly (44%), where always saying “no selectivity” gets 25. What follows comes from the same states as the rates above. The precursor's uptake is how often an empty site gains it for at least a second. Where the bound molecule stays that long, every collision is assumed to count, less any that a calculated saddle before that state turns back. Otherwise it's the collisions times the chance of its likeliest reaction that leaves its central atom there. It has a range where a product can fall back or carry that atom off, or where the whole molecule, if it ignored its neighbours, would fill most sites but leaves within a second, as the further step that uses that state up takes a second or no time. Where r²SCAN+rVV10 has a by-product leave within that second, its calculated exit is the further step, and gives no range. By our own criterion the inhibitor stays where a lone molecule takes the layer's form within 100 s at 100 Pa, and then can't return to the gas within a second. A form that loses an H to a metal, or an acidic one to a bare metallic nitride's N or a metal's adsorbed O (whose hop to the metal is assumed), stays instead unless it's over 0.2 eV uphill in free energy, with that H adsorbed or gone as H₂ at 0.1 Pa, and always where we lack the H's energy. The layer is then taken to be complete, unless heat removes one of its molecules, or takes one over the top of a scission on a metal (other than a β hydrogen's), within a second, which may only thin it, and the precursor then has no rate. Nor has it where a form that wouldn't last crosses such a top, or loses one of two fragments other than H, sooner than it returns to the gas. Otherwise, where no form stays the surface is taken to be clean, though a few molecules may still break there, and where only another form does, whose layer wasn't calculated, the precursor has no rate. A layer is full by our own cut-off on what a further molecule gains, and a missing molecule's site is as it was before the inhibitor came. Further bonds, cross-links and reactions of a molecule's leftover ligands are left out, and only a few sorts of loss were searched. A form that has given off a by-product is assumed not to return, though on a hydroxylated oxide it might, by taking a neighbouring OH's proton.", "the_inhibitor's_fate": {"Cu(111)": {"note": "These leave out a possible way of decomposing, which wasn't searched.", "r²SCAN+rVV10": ["stays", "stays", "stays"], "rev-vdW-DF2": ["stays", "stays", "stays but may not fill its layer"], "optB88-vdW": ["stays", "stays", "stays"]}, "HfO₂": {"note": "These leave out its decomposition, which has no calculated rate.", "r²SCAN+rVV10": ["stays but may not fill its layer", "stays but may not fill its layer", "stays but may not fill its layer"], "rev-vdW-DF2": ["stays but may not fill its layer", "stays but may not fill its layer", "stays but may not fill its layer"], "optB88-vdW": ["stays", "stays", "stays"], "HSE06-D3(BJ)": ["stays but may not fill its layer", "stays but may not fill its layer", "stays but may not fill its layer"], "ωB97M-V": ["stays but may not fill its layer", "stays but may not fill its layer", "stays"]}}, "log10_of_the_precursor's_uptake_on_Cu(111)_over_that_on_HfO₂": {"without the inhibitor": {"r²SCAN+rVV10": [0.0, -1.0, "-3.9 to -0.2"], "rev-vdW-DF2": [-5.1, "-7.8 to -4.9", "-9.4 to -5.1"], "optB88-vdW": [-0.5, "-4.0 to -1.0", "-6.5 to -2.1"], "spread": [5.1, 6.8, 5.5]}}, "at_250_C": {"the inhibitor": "By r²SCAN+rVV10, on Cu(111) the inhibitor stays, and on HfO₂ it stays but may not fill its layer. On Cu(111) the layer's form lasts only if the H that it loses is carried off. On Cu(111) H₂O removes a better-held molecule of the layer in about 10^-1 s (C₂H₃O₂* + H₂O → AcOH + OH*, +0.7 eV). What that leaves can differ from the calculated gap. On Cu(111) the layer may decompose far sooner than calculated, by a scission that wasn't searched. On HfO₂ the full layer's free energy is about 0.3 eV a cell above that of 7 of its 8 molecules, with its by-product at 0.1 Pa, so it may not fill. On HfO₂ no rate is given for the layer's loss by heat. The film's own surface is like HfO₂, so in this model further doses of the inhibitor would fare on the film as they do there.", "without the inhibitor": "By r²SCAN+rVV10, on Cu(111) the precursor is taken up by reacting (Hf(OtBu)₄ → Hf(OtBu)₃* + OtBu*), at about 10^3 s⁻¹. On HfO₂ the precursor is taken up by reacting (O–H* + Hf(OtBu)₄ → O–Hf(OtBu)₃* + tBuOH), at about 10^4 s⁻¹. Its calculated uptake is at least tenfold faster on HfO₂ by all 3 methods. It's over 1 s⁻¹ on both by r²SCAN+rVV10 and optB88-vdW."}}, "run_times": {"about": "Measured hours of all the calculations that this pair draws on, most of which other records share. A card is a GPU.", "programs": ["dft", "dft", "PET-MAD-S 1.6.0", "dft-python", "simple-dftd3 1.7"], "r²SCAN+rVV10": {"core_hours": 4221.76}, "rev-vdW-DF2": {"core_hours": 269.94}, "optB88-vdW": {"core_hours": 308.28}, "HSE06-D3(BJ)": {"core_hours": 60.46, "card_hours": 0.32}, "ωB97M-V": {"core_hours": 214.0, "card_hours": 0.87}, "searches, and other runs": {"core_hours": 1325.63, "card_hours": 0.42}}}